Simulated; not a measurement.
{"formula": "Sc3SnTe2", "space_group": "C2/m", "property": "Mössbauer parameters", "of": {"nucleus": "119Sn"}, "method": {"name": "r²SCAN+rVV10", "program": "dft", "known_error": "In our tests its isomer shifts missed 27 measured ones by 0.12 mm/s on average, and its splittings were typically a quarter off, and too large for tin(II)."}, "notes": ["The parameters are for atoms at rest. Velocities are for the γ ray of 23.87 keV. The splitting has the sign of eQVzz, for the excited level's tabulated quadrupole moment Q of −132 mb (Stone, IAEA, INDC(NDS)-0833, 2021).", "The isomer shift is against CaSnO₃ or SnO₂, from the density at the nucleus by a straight line that is fitted to the measured shifts of 27 sites. How well it ranks similar crystals hasn't been tested.", "Spin–orbit coupling is left out, which can move the gradients at and beside Sn and Te. In our tests it moved some heavy elements' by next to nothing, and Bi's in Bi₂Se₃ by over half."], "caution": "Some of these results are doubtful; see the notes after them.", "values": {"sites": {"Sn": {"isomer_shift_mm_per_s": 1.88, "quadrupole_splitting_mm_per_s": 0.02}}}, "structure": {"cell": {"a": 7.186, "b": 12.451, "c": 7.206, "beta": 109.43}, "sites": [["Sc", "4i", 0.2636, 0, 0.7626], ["Sc", "8j", 0.2487, 0.3289, 0.7604], ["Sn", "4g", 0, 0.3326, 0], ["Te", "2a", 0, 0, 0], ["Te", "2d", 0, 0.5, 0.5], ["Te", "4h", 0, 0.1639, 0.5]], "relaxed_in": "r²SCAN+rVV10", "starting_structure": "a calculated one from the Alexandria database"}, "ground_state": {"method": "r²SCAN+rVV10", "program": "dft", "energy_above_hull_meV_per_atom": 27, "magnetic_order": "none"}, "notes_on_the_results": {"notes": ["At Sn, a coarser mesh of k-points changes the quadrupole splitting by 0.01 mm/s.", "So its gradient, in 10²¹ V/m², isn't given as a value: Vzz = −0.24 at 53° to its shortest bond (to Sc) and η = 0.13.", "By Löwdin's projections, Sn's valence shell holds 1.47 s and 3.53 p electrons, of which the p orbital along the axis of Vzz holds 1.19 electrons, and the two across it 1.17 each on average. These counts move charge from anions to cations, so they compare only between sites with like neighbours, and to about 0.03 electron. In our tests an imbalance of under 0.2 electron followed the gradient poorly. In a few test crystals an s electron was worth about +3.6 mm/s of shift, and a p electron −0.4."]}, "run_times": {"this_property": ["r²SCAN+rVV10 single point with electric field gradients, 2 runs (12 atoms): 20 s (288 k-points) and 33 s (600 k-points) on 16 vCPUs (AMD EPYC).", "r²SCAN+rVV10 single point (12 atoms, 288 k-points): 24 s on 16 vCPUs (AMD EPYC).", "Together these used 21 vCPU-minutes."]}}